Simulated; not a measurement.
{"formula": "CeCoPa2O8", "space_group": "P2/m", "property": "refractive index and optical absorption", "method": {"name": "r²SCAN+U by independent particles, moved to HSE06's gap, without excitons, local fields, phonons or spin–orbit coupling", "program": "dft", "known_error": "We have no test on magnets, and in our tests on 54 other crystals with direct gaps over 1.2 eV, it missed the refractive index measured below the gap by 3% on average."}, "notes": ["Spin–orbit coupling, which is left out, narrows the band gap by an estimated 0.13 eV, and may move the onsets by as much.", "The onsets share the error of HSE06's gap. In our tests on 44 magnetic insulators of 3d metals, HSE06 missed the measured gap, mostly an edge of absorption, by 0.7 eV on average, and was usually too wide.", "The remaining notes are on the crystal's structure and ground state.", "Few compounds of Pa have been made, so a missing competing phase is likelier than usual.", "In our tests on oxides, the gap in r²SCAN with a U missed measured ones by 0.5 eV on average, and was about as often too wide as too narrow.", "With spin–orbit coupling a gap in r²SCAN+U is usually too narrow, so it needn't be nearer the real one than the gap without.", "r²SCAN+U can choose the wrong magnetic order, or give one to a crystal that really has none."], "caution": "The crystal's structure or ground state is in some doubt; see the notes after the results.", "values": {"refractive_index_at_long_wavelengths": 2.29, "electronic_permittivity": 5.24, "refractive_index_at_589_nm": 2.38, "refractive_index_at_589_nm_by_polarisation": {"along a": 2.35, "along b": 2.37, "perpendicular to the ab plane": 2.42}, "birefringence_at_long_wavelengths": 0.048, "birefringence_at_589_nm": 0.064, "abbe_number": 16, "onset_of_direct_absorption_at_1_per_μm_eV": 2.94, "onset_above_band_gap_eV": 0.01, "onset_of_direct_absorption_at_10_per_μm_eV": 3.99, "direct_absorption_at_589_nm_per_μm": 0, "efficiency_of_an_ideal_solar_cell_0.5_μm_thick_by_direct_absorption_percent": 4.5}, "structure": {"cell": {"a": 5.334, "b": 3.785, "c": 7.554, "beta": 93.92}, "sites": [["Ce", "1a", 0, 0, 0], ["Co", "1c", 0, 0, 0.5], ["Pa", "2n", 0.4742, 0.5, 0.7378], ["O", "2m", 0.2126, 0, 0.7359], ["O", "2m", 0.3053, 0, 0.2325], ["O", "2n", 0.2543, 0.5, 0.9908], ["O", "2n", 0.2574, 0.5, 0.4821]], "relaxed_in": "r²SCAN+U (U = 1 eV on Ce and 2.3 eV on Co)", "starting_structure": "a calculated one from the Alexandria database"}, "ground_state": {"method": "r²SCAN+U", "program": "dft", "energy_above_hull_meV_per_atom": 23, "magnetic_order": "antiferromagnetic", "kind_of_order_is_decided_in_this_method": false}, "notes_on_the_results": {"notes": ["Every transition is moved up by 1.22 eV, which makes the least direct gap 2.93 eV, as in HSE06. That is also its band gap, to within 0.02 eV.", "The transition across r²SCAN+U's least direct gap is weak: its Kane energy 2|p|²/m is 0.05 eV, as a mean over polarisations. That is summed over the 2 transitions within about 0.03 eV of the lowest. The first transition at that point whose mean Kane energy is 1 eV or more lies 3.02 eV higher.", "Some polarisation reaches 1 per μm at 2.93 eV, and at 3.25 eV all of them do, a spread of 0.32 eV. The first polarisation lies along b and the last perpendicular to the bc plane, 90° apart. In between, the strongest absorption falls back to 1.0 per μm, at 3.06 eV.", "Up to 10 eV, the mean ε₂, smoothed by 0.1 eV, has a peak of 6.4 at 5.8 eV.", "Sunlight (AM1.5G) offers 2.3 mA/cm² above the band gap of 2.92 eV, of which a film 500 nm thick on a mirror, with no reflection at its front, absorbs 1.9. With only the radiative loss of a perfect absorber with that gap, a film's efficiency would be 4.5%.", "In a magnet one shift for all transitions is crude, and those within an ion's own shell, which colour many such crystals, are missing. If p, d or f levels of Pa form a band edge, spin–orbit coupling mixes them, which can brighten a weak or forbidden transition, though not one that parity forbids, and can shrink the spread between polarisations. r²SCAN+U misplaces the f levels of Ce and Pa, so the transitions from or to them are unreliable.", "The remaining notes are on the crystal's structure and ground state.", "The magnetic order is undecided, since the lowest states are too close to rank with confidence.", "The gap depends on the order: in r²SCAN+U and on the same k-points, another state, with a net moment of 3.0 μB per formula unit, has a gap that is 0.08 eV narrower."]}, "run_times": {"this_property": ["HSE06 single point with band energies (24 atoms, 30 k-points, bands at 6 k-points, spin-polarised): 9.2 min on 16 vCPUs (Intel Xeon).", "r²SCAN+U single point with independent-particle optics, 2 runs (24 atoms, 120 k-points, spin-polarised): 96 s (1 k-point for the optics, 116 empty bands) and 29 min (150 empty bands, k·p interpolation between the k-points) on 16 vCPUs (Intel Xeon).", "Together these used 11 vCPU-hours."]}}